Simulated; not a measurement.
{"material": "Pnma GeSe(100) on Pbcm PbO(100)", "family": "junctions of semiconductors and insulators", "design": {"substrate": "PbO", "film": "GeSe", "fit": 1}, "method": "One abrupt interface between two stoichiometric slabs in vacuum, at 0 K, with the film strained to the substrate. Indices are on the axes of each space group's standard setting. Each crystal was relaxed beforehand in r²SCAN+rVV10 in VASP. The learned potential PET-MAD ranked its faces and endings, and with D3 chose the arrangement, and but for magnetic metals and some other magnets set the film's thinning and inner displacements and each slab's far face, which DFT holds as they are. r²SCAN+rVV10 in our DFT code (PAW, 480 eV, dipole correction) relaxed up to 6 Å on each side of the interface, and the same atoms of each slab alone, for up to three pairs of endings. The values are those of the pair with the highest work of separation less the cost of its two cuts, which is the potential's less what the bare slabs gain in DFT. Band edges are those of the unstrained bulk crystals in HSE06, plus any spin–orbit shift from r²SCAN in VASP, lined up by the atoms' potentials in each slab's middle, and followed to the interface along any field there.", "check_against_measurements": {"summary": "The valence offsets were compared with published measurements on 103 pairs, whatever face was measured, and the conduction offsets on 40, many of them derived from measured gaps. They were 0.91 and 0.93 eV off (root mean square). Half of the valence offsets were within 0.38 eV, but 19 missed by over 1 eV, and the worst by 3.9 eV. Sorted afterwards, those with a face that is said to be made neutral by a partly filled plane, or with a warning of a field, did no better than predicting no change, and those with a gap of over 6 eV were about 1.2 eV off. The work and the dipole are unchecked. About a fifth of the library was added after this comparison: most of its magnets, ordered alloys and semimetals, every crystal of over 24 atoms, and those with Pr, Nd or a noble gas.", "properties": {"valence offset": {"bar": "missed, with a mean error in a change of 0.92 eV, against a bar of 0.35 and 1.76 for predicting no change", "least_change_taken_as_resolved": "0.95 eV"}, "conduction offset": {"bar": "missed, with a mean error in a change of 0.70 eV, against a bar of 0.35 and 1.42 for predicting no change", "least_change_taken_as_resolved": "0.95 eV"}}}, "warnings": ["Nothing tests how far the two crystals would react in time, or whether this interface could be grown. Other faces, endings or oxygen contents can give very different values."], "caution": "Some of these results are doubtful; see the notes after them.", "substrate": {"formula": "PbO", "space_group": "Pbcm", "lattice_lengths_A": [5.915, 5.502, 4.724], "face": "(100)", "cells_in_the_ending": 1, "outer_planes_before_relaxing": "Pb₂, O₂ at 0.6 Å, O₂ at 2.2 Å, Pb₂ at 2.7 Å", "on_the_relaxed_bare_face": "each element's outermost atom lies at a depth of 0.0 Å for Pb and 0.6 Å for O", "hse06_gap_eV": 2.9, "r2scan_rvv10_gap_without_spin_orbit_coupling_eV": 2.45, "spin_orbit_coupling_included": true, "bare_ionisation_energy_eV": 5.45, "bare_electron_affinity_eV": 2.55}, "film": {"formula": "GeSe", "space_group": "Pnma", "lattice_lengths_A": [10.904, 3.785, 4.571], "face": "(100)", "cells_in_the_ending": 1, "outer_planes_before_relaxing": "GeSe, GeSe at 2.6 Å", "on_the_relaxed_bare_face": "each element's outermost atom lies at a depth of 0.0 Å for Ge and 0.2 Å for Se", "note": "The lattice lengths are the unstrained crystal's, and the bare levels the strained film's.", "hse06_gap_eV": 1.33, "r2scan_rvv10_gap_without_spin_orbit_coupling_eV": 1.04, "spin_orbit_coupling_included": true, "bare_ionisation_energy_eV": 4.99, "bare_electron_affinity_eV": 3.66}, "fit": "3 cells of GeSe(100) on 2 of PbO(100), with [001] along [001], in 52.0 Å² and 124 atoms; the film is strained by +3.3% and −3.1% in the plane and +0.0% along its normal", "values": {"valence_offset_eV": 0.74, "conduction_offset_eV": -0.83, "work_of_separation_J_per_m2": 0.35, "shortest_distance_across_A": 3.45, "interface_dipole_eV": 0.29, "alignment": "straddling (type I), with the lower conduction edge in GeSe and the higher valence edge in GeSe"}, "standard_errors": {}, "definitions": {"valence_offset_eV": "The film's valence edge less the substrate's.", "conduction_offset_eV": "The film's conduction edge less the substrate's.", "work_of_separation_J_per_m2": "The energy to part the interface into two relaxed slabs, with the film still strained.", "shortest_distance_across_A": "The shortest distance between an atom of the substrate and one of the film.", "interface_dipole_eV": "How far joining raises the film's levels against the substrate's, from where a common vacuum level puts them."}, "search": ["the learned potential PET-MAD, with D3's dispersion, relaxed 32 placings, and has a work of separation of 0.37 J/m² for this one", "PbO ends, before relaxing and in one cell of its face, in Pb₂, O₂ at 0.6 Å, O₂ at 2.2 Å, Pb₂ at 2.7 Å", "GeSe ends, before relaxing and in one cell of its face, in GeSe, GeSe at 2.6 Å"], "other_endings": [], "bonding": "shortest distance across 3.45 Å (Ge–Pb, the film's atom first); contacts within 1.17 times their covalent radii and 0.7 Å of both atoms' shortest: none", "structure": {"cell_A": [[4.724, 0.0, 0.0], [0.0, 11.004, 0.0], [0.0, 0.0, 64.0]], "symbols": "Pb Pb O O O O Pb Pb Pb Pb O O O O Pb Pb Pb Pb O O O O Pb Pb Pb Pb O O O O Pb Pb Pb Pb O O O O Pb Pb Pb Pb O O O O Pb Pb Pb Pb O O O O Pb Pb Pb Pb O O O O Pb Pb Ge Se Se Ge Ge Se Se Ge Ge Se Se Ge Ge Se Se Ge Ge Se Se Ge Ge Se Se Ge Ge Se Se Ge Ge Se Se Ge Ge Se Se Ge Ge Se Se Ge Ge Se Se Ge Ge Se Se Ge Ge Se Se Ge Ge Se Se Ge Ge Se Se Ge", "substrate_atoms": 64, "positions_from_the_learned_potential_A": [[3.55, 2.79, 7.73], [1.19, 5.42, 7.72], [3.56, 4.98, 8.29], [1.19, 3.23, 8.29], [1.19, 0.49, 9.88], [3.56, 2.22, 9.88], [1.2, 2.67, 10.45], [3.56, 0.04, 10.44], [3.54, 2.81, 13.66], [1.18, 5.44, 13.66], [3.54, 5.0, 14.23], [1.18, 3.25, 14.23], [1.18, 0.5, 15.82], [3.54, 2.25, 15.82], [1.18, 2.69, 16.39], [3.54, 0.06, 16.39], [3.54, 2.81, 19.57], [1.18, 5.44, 19.57], [3.54, 5.0, 20.14], [1.18, 3.25, 20.14], [1.18, 0.5, 21.73], [3.54, 2.25, 21.73], [1.18, 2.69, 22.3], [3.54, 0.06, 22.3], [3.52, 2.88, 25.52], [1.16, 5.52, 25.53], [3.52, 5.06, 26.07], [1.16, 3.33, 26.06], [1.16, 0.58, 27.68], [3.51, 2.32, 27.67], [1.16, 2.77, 28.23], [3.53, 0.13, 28.26], [3.55, 8.29, 7.73], [1.19, 10.92, 7.72], [3.56, 10.48, 8.29], [1.19, 8.73, 8.29], [1.19, 5.99, 9.88], [3.56, 7.73, 9.88], [1.2, 8.17, 10.45], [3.56, 5.54, 10.44], [3.54, 8.31, 13.66], [1.18, 10.95, 13.66], [3.54, 10.5, 14.23], [1.18, 8.76, 14.23], [1.18, 6.01, 15.82], [3.54, 7.75, 15.82], [1.18, 8.2, 16.39], [3.54, 5.56, 16.39], [3.54, 8.31, 19.57], [1.18, 10.95, 19.57], [3.54, 10.5, 20.14], [1.18, 8.76, 20.14], [1.18, 6.01, 21.73], [3.54, 7.75, 21.73], [1.18, 8.2, 22.3], [3.54, 5.56, 22.3], [3.53, 8.38, 25.52], [1.17, 0.02, 25.53], [3.53, 10.56, 26.07], [1.16, 8.83, 26.07], [1.16, 6.08, 27.68], [3.52, 7.82, 27.68], [1.18, 8.27, 28.23], [3.52, 5.62, 28.25], [2.69, 6.64, 56.28], [4.42, 4.81, 56.04], [2.07, 6.64, 53.8], [0.34, 4.81, 53.57], [3.91, 6.64, 50.77], [2.19, 4.8, 50.49], [4.55, 6.64, 48.28], [1.55, 4.81, 47.99], [2.7, 6.63, 45.32], [4.42, 4.8, 45.03], [2.06, 6.63, 42.83], [0.33, 4.79, 42.54], [3.91, 6.64, 39.87], [2.19, 4.8, 39.58], [4.55, 6.64, 37.37], [1.55, 4.81, 37.09], [2.69, 6.64, 34.28], [4.44, 4.81, 34.06], [2.04, 6.64, 31.77], [0.33, 4.77, 31.59], [2.69, 10.31, 56.28], [4.42, 8.48, 56.04], [2.07, 10.31, 53.8], [0.34, 8.48, 53.57], [3.91, 10.31, 50.77], [2.19, 8.47, 50.49], [4.55, 10.31, 48.28], [1.55, 8.48, 47.99], [2.7, 10.29, 45.32], [4.42, 8.47, 45.03], [2.06, 10.3, 42.83], [0.33, 8.46, 42.54], [3.91, 10.31, 39.87], [2.19, 8.47, 39.58], [4.55, 10.31, 37.37], [1.55, 8.48, 37.09], [2.69, 10.3, 34.3], [4.42, 8.47, 34.06], [2.04, 10.3, 31.79], [0.29, 8.47, 31.58], [2.69, 2.97, 56.28], [4.42, 1.14, 56.04], [2.07, 2.98, 53.8], [0.34, 1.14, 53.57], [3.91, 2.97, 50.77], [2.19, 1.13, 50.49], [4.55, 2.97, 48.28], [1.55, 1.14, 47.99], [2.7, 2.96, 45.32], [4.42, 1.13, 45.03], [2.06, 2.97, 42.83], [0.33, 1.13, 42.54], [3.91, 2.97, 39.87], [2.19, 1.13, 39.58], [4.55, 2.97, 37.37], [1.55, 1.14, 37.09], [2.72, 2.97, 34.34], [4.44, 1.13, 34.05], [2.08, 2.96, 31.86], [0.33, 1.15, 31.6]], "relaxed_positions_A": [[3.55, 2.79, 7.73], [1.19, 5.42, 7.72], [3.56, 4.98, 8.29], [1.19, 3.23, 8.29], [1.19, 0.49, 9.88], [3.56, 2.22, 9.88], [1.2, 2.67, 10.45], [3.56, 0.04, 10.44], [3.54, 2.81, 13.66], [1.18, 5.44, 13.66], [3.54, 5.0, 14.23], [1.18, 3.25, 14.23], [1.18, 0.5, 15.82], [3.54, 2.25, 15.82], [1.18, 2.69, 16.39], [3.54, 0.06, 16.39], [3.54, 2.81, 19.57], [1.18, 5.44, 19.57], [3.54, 5.0, 20.14], [1.18, 3.25, 20.14], [1.18, 0.5, 21.73], [3.54, 2.25, 21.73], [1.18, 2.69, 22.3], [3.54, 0.06, 22.3], [3.52, 2.88, 25.52], [1.16, 5.51, 25.53], [3.52, 5.06, 26.1], [1.15, 3.33, 26.09], [1.16, 0.57, 27.69], [3.51, 2.31, 27.68], [1.15, 2.76, 28.24], [3.53, 0.13, 28.26], [3.55, 8.29, 7.73], [1.19, 10.92, 7.72], [3.56, 10.48, 8.29], [1.19, 8.73, 8.29], [1.19, 5.99, 9.88], [3.56, 7.73, 9.88], [1.2, 8.17, 10.45], [3.56, 5.54, 10.44], [3.54, 8.31, 13.66], [1.18, 10.95, 13.66], [3.54, 10.5, 14.23], [1.18, 8.76, 14.23], [1.18, 6.01, 15.82], [3.54, 7.75, 15.82], [1.18, 8.2, 16.39], [3.54, 5.56, 16.39], [3.54, 8.31, 19.57], [1.18, 10.95, 19.57], [3.54, 10.5, 20.14], [1.18, 8.76, 20.14], [1.18, 6.01, 21.73], [3.54, 7.75, 21.73], [1.18, 8.2, 22.3], [3.54, 5.56, 22.3], [3.54, 8.39, 25.52], [1.17, 0.01, 25.53], [3.52, 10.56, 26.1], [1.16, 8.83, 26.09], [1.16, 6.08, 27.68], [3.52, 7.82, 27.67], [1.18, 8.26, 28.23], [3.52, 5.63, 28.25], [2.68, 6.64, 56.23], [4.42, 4.8, 55.99], [2.07, 6.64, 53.76], [0.34, 4.81, 53.52], [3.9, 6.64, 50.73], [2.18, 4.8, 50.44], [4.55, 6.63, 48.23], [1.54, 4.81, 47.95], [2.69, 6.62, 45.27], [4.41, 4.79, 44.99], [2.05, 6.63, 42.78], [0.33, 4.79, 42.49], [3.9, 6.64, 39.82], [2.18, 4.8, 39.54], [4.55, 6.63, 37.33], [1.54, 4.81, 37.04], [2.69, 6.64, 34.26], [4.43, 4.81, 34.04], [2.05, 6.64, 31.75], [0.34, 4.77, 31.57], [2.68, 10.31, 56.23], [4.42, 8.47, 55.99], [2.07, 10.31, 53.76], [0.34, 8.47, 53.52], [3.9, 10.3, 50.73], [2.18, 8.47, 50.44], [4.55, 10.3, 48.23], [1.54, 8.47, 47.95], [2.69, 10.29, 45.27], [4.41, 8.46, 44.99], [2.05, 10.3, 42.78], [0.33, 8.46, 42.49], [3.9, 10.3, 39.82], [2.18, 8.47, 39.54], [4.55, 10.3, 37.33], [1.54, 8.47, 37.04], [2.69, 10.3, 34.27], [4.42, 8.47, 34.05], [2.05, 10.3, 31.77], [0.3, 8.47, 31.56], [2.68, 2.97, 56.23], [4.42, 1.14, 55.99], [2.07, 2.97, 53.76], [0.34, 1.14, 53.52], [3.9, 2.97, 50.73], [2.18, 1.13, 50.44], [4.55, 2.97, 48.23], [1.54, 1.14, 47.95], [2.69, 2.95, 45.27], [4.41, 1.12, 44.99], [2.05, 2.96, 42.78], [0.33, 1.12, 42.49], [3.9, 2.97, 39.82], [2.18, 1.13, 39.54], [4.55, 2.97, 37.33], [1.54, 1.14, 37.04], [2.72, 2.97, 34.31], [4.43, 1.12, 34.04], [2.1, 2.97, 31.83], [0.34, 1.15, 31.57]], "largest_force_eV_per_A": 0.035}, "notes_on_the_results": {"warnings": ["The calculated cell of GeSe differs in shape from its measured one by over 5%, so the fit and the strains may not be the real crystal's."]}, "run_times": ["structure search with the learned potential PET-MAD and D3 (124 atoms): 242 s on 16 vCPUs (AMD EPYC).", "r²SCAN+rVV10 potentials and edges of a bulk crystal in our DFT code, 2 runs (8 atoms): 3 to 7 s each on 16 vCPUs (AMD EPYC).", "HSE06 band edges of a bulk crystal in our DFT code, 2 runs (8 atoms): 5 to 10 s each on 16 vCPUs (AMD EPYC).", "r²SCAN+rVV10 relaxation of a slab in our DFT code, 3 runs (60 to 124 atoms): 75 to 326 s each on 16 vCPUs (AMD EPYC, Intel Xeon).", "r²SCAN+rVV10 single point of a slab in our DFT code, 3 runs (60 to 124 atoms): 32 to 215 s each on 16 vCPUs (AMD EPYC, Intel Xeon)."]}